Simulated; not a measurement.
{"film": "amorphous In–Ga oxide (In:Ga = 2:1)", "defect": "an oxygen vacancy", "series": "Oxygen vacancies in amorphous In–Ga oxide (In:Ga = 2:1), from site to site", "method": "Plane-wave PAW DFT in our DFT code, at the one k-point (¼, ¼, ¼) and at the film's own fixed lattice. r²SCAN found the structures, with the middle of a smooth cutoff at 330 eV in the searches and then at 540 eV. HSE06, DD-PBE0 and HISS are single points at those structures, at 510 eV. DD-PBE0 has 1/ε∞ = 0.259 of exact exchange, by the film's calculated ε∞, and HISS is a double range-separated hybrid. An even number of electrons was relaxed without spin, and then tested for a lower magnetic state in r²SCAN, but in the hybrids only at saddles with a narrow gap. \"HSE06, relaxed\" is no single point, but has each structure converged again in HSE06. At each charge DFT relaxed starting structures about the site, and for a full shell that stayed there a learned potential proposed more. The lowest form at the site was taken, which needn't be the lowest in the cell. Where hops were searched, it then settled, step by step, into any lower minimum that it reaches with its electrons kept, either over less than 0.2 eV or, if that minimum is no hop away, by a way no higher than its lowest hop. Values are for the settled form unless they say otherwise. A vacancy lies at that O site of the perfect film which is left over when all O are matched to those by the least movement, so it can move while trapped electrons stay on some of the same metals. An ionised one often settles at another site, and its main level then includes that move. Annealing, which wasn't done, would let an ionised one find lower sites and the glass close up further about it, and so raise its levels. A formation energy has the Fermi level at the conduction edge, counts O from ½O₂ and H from ½H₂ at rest, and has Kumagai and Oba's correction for a charge's images. A level (q/q′) is the Fermi level at which those charges tie. Levels are counted from the same method's conduction edge in the perfect cell, with its atoms at rest, so a negative one is in the gap and a positive one in the band. That edge is at Γ, from a 2×2×2 mesh. Electrons that spread over more than a quarter of the atoms are the band's, and give no value. Atoms' shares and charges, lengths and harmonic wavenumbers are r²SCAN's. A free energy adds the ideal gas and three modes for each atom that comes or goes, and no other change in the film's vibrations or edges. To see whether the glass itself had relaxed, each full shell's form was undone, with any missing O put back in the best of up to 25 holes. A form one hop away wasn't, and may include such a gain. It's the end of one of the lowest few hops, and others may end lower. In, Ga and Zn count as bonded to O within 2.65, 2.35 and 2.5 Å, and to H within 2.45, 2.2 and 2.25. A bond to O is broken or made if it passes that by 0.15 Å on both sides. Coordinates are in Å from the O, the vacant site, the H or the middle of two H.", "film's_making": "The film is modelled by 8 cubic, periodic and stoichiometric cells of 180 atoms, with no surface and no hydrogen of their own. A learned potential cooled each from a melt, at 10 K/ps from 1,900 to 700 K, at no pressure. r²SCAN relaxed the cells to zero pressure, though a cube keeps a shear stress of about 1 GPa, and aged them: it put a vacancy (neutral, and +2) or a proton at each O, or a hydride beside each metal atom, relaxed, undid that and relaxed again, and kept any form that was over 0.04 eV lower with no O–O or metal–metal bond. A wider search can still find lower ones. A sputtered or ALD film isn't made so, and its structure may differ.", "known_errors": "At 34 sites r²SCAN's search was repeated with twice the effort and another seed. Of their 60 forms, 49 kept their energy within 0.05 eV. Seven came out lower, by up to 0.4 eV (about 30% of r²SCAN's gap), and four higher, by up to 0.75. Forms in five compositions were relaxed again in cells eight times as large, in r²SCAN at the lower cutoff and with no new search. Some bare vacancies then gave their electrons to the band, and fell by 0.4 to 1.5 eV (30% of r²SCAN's gap or more), so the small cell can hold forms that a film wouldn't. They were all three neutral ones whose filled level lay within 0.3 eV of the conduction edge, three of 13 from there to 0.7, and seven of nine at +1 within 0.6, but none of 13 deeper forms. With electrons kept at the defect, 39 levels moved by 0.05 eV (root mean square; 4% of that gap), and 81 formation energies by 0.06, but 20 others, in which more than five atoms move over 0.5 Å, by 0.18 (15%). At the same structures, 16 r²SCAN levels differed in VASP by 0.04 eV, and 40 formation energies by 0.07 (root mean squares; 3 and 5% of the gap). From each method's conduction edge, 29 levels lay on average 0.57 eV higher in r²SCAN than in the RPA with G₀W₀'s edge, and 0.40 higher in HSE06 (19 and 14% of G₀W₀'s gap). DD-PBE0's and HISS's differed from the RPA's by 2 and 5% of it (root mean squares), though their gaps are 17% wider. Where the ionised vacancy barely stays at its site, how far it settles depends on the search. ", "lab_check": "We found no measured thermodynamic level or formation energy of this defect in an amorphous film, so those and their trends with composition are unchecked. In crystalline ZnO, each method makes the vacancy deep, with no stable +1 charge, as is observed. Its filled level's depth there was 32% (1.0 eV) less than its absorption peak's energy in HSE06, which misses our bar of 0.8 eV, and 9 to 11% less in DD-PBE0 and HISS. With no bar set, 53 neutral vacancies' filled levels in amorphous InGaZnO₄ were compared with the mean optical depths of states in two sorts of transistor, which were put down to vacancies only by comparison with DFT. On average HSE06's were 17 and 31% too shallow, DD-PBE0's 36 and 13% too deep, and HISS's within 15%. HSE06's gap of amorphous InGaZnO₄ is 21% under measured ones, and DD-PBE0's and HISS's are 8 to 9% over.", "cell": {"atoms": "In48 Ga24 O108", "side_Å": 13.19, "film's_density_g/cm³": 6.44}, "site": "cell 3, site 124 (In2Ga), an O that was chosen at random, apart from its cell's others", "that_O_in_the_perfect_film": {"its_metals_(and_how_many_O_each_has)": "Ga at 1.90 Å (6 O), In at 2.03 Å (5 O), In at 2.18 Å (6 O)", "Bader_charge_e": -1.28, "electron's_potential_energy_over_the_mean_at_O_eV": 0.45, "atoms_within_3.5_Å_xyz": "O 0.00 0.00 0.00; Ga 0.28 -0.72 1.73; In -1.14 1.67 -0.16; In 2.06 0.69 -0.19; O 0.85 2.48 -0.71; O 0.68 -2.52 0.87; O 2.22 -0.15 1.67; O -0.12 0.88 2.81; O -1.53 -1.53 2.00; O -1.05 -2.35 -1.63; O -2.33 0.99 -1.81; O 2.81 -1.16 -1.12; In -1.58 -0.72 -2.88; In -1.37 -3.07 0.38; O -2.85 1.31 1.34"}, "cell's_gap_eV": {"r²SCAN": 1.37, "HSE06": 2.39, "DD-PBE0": 3.17, "HISS": 3.37, "HSE06, relaxed": 2.44}, "calculated_static_permittivity_in_the_correction": 14.8, "charges": [{"charge": "+2", "starting_structures": "27", "film's_change": {"furthest_move": "O by 1.01 Å", "move_over_0.5_Å": "2 O", "bonds_broken": "1 In–O", "bonds_made": "2 In–O"}, "atoms_within_3.5_Å_xyz": "Ga 0.33 -0.75 1.81; In -1.18 1.64 0.00; O -0.41 0.96 1.87; O 0.81 2.04 -0.64; In 2.42 0.67 -0.18; O 0.68 -2.38 0.90; O -0.82 -2.05 -1.45; O 2.19 -0.17 1.64; O -2.28 0.88 -1.62; O -1.54 -1.55 2.02; O 2.82 -1.17 -1.15; In -1.59 -0.71 -2.89; In -1.39 -3.07 0.40", "formation_energy_eV": {"r²SCAN": 2.64, "HSE06": 2.73, "DD-PBE0": 3.43, "HISS": 3.82, "HSE06, relaxed": 2.78}, "of_which_the_images'_correction_in_r²SCAN_eV": 0.37, "a_lower_form_one_hop_away": {"hop": "the vacancy moves", "barrier_in_r²SCAN_eV": 0.26, "formation_energy_eV": {"r²SCAN": 2.18, "HSE06": 2.29, "DD-PBE0": 2.98, "HISS": 3.29, "HSE06, relaxed": 2.33}}}, {"charge": "+1", "starting_structures": "3, of which 2 gave electrons to the conduction band", "no_form": "Its form gave its electrons to the conduction band at the full cutoff."}, {"charge": "0", "starting_structures": "28, of which 4 gave electrons to the conduction band", "trapped_electrons": {"of_the_highest_filled_level": "In with 4 O has 24% (and gains 0.71 e), Ga with 5 O has 9% (and gains 0.26 e)", "closest_of_those_metals": "In–Ga at 2.96 Å, against 3.36 in the perfect film"}, "film's_change": {"furthest_move": "In by 0.37 Å"}, "atoms_within_3.5_Å_xyz": "In -1.05 1.37 0.04; Ga 0.24 -0.66 1.77; In 2.26 0.73 -0.20; O 0.90 2.33 -0.65; O 0.64 -2.38 0.85; O 2.16 -0.13 1.63; O -0.93 -2.16 -1.55; O -1.56 -1.51 2.01; O -0.17 0.90 2.87; O -2.31 0.95 -1.75; O 2.76 -1.13 -1.15; In -1.39 -3.06 0.38; In -1.60 -0.69 -2.90", "trapped_electrons'_Kohn–Sham_level_eV": {"r²SCAN": -0.18, "HSE06": -0.57, "DD-PBE0": -1.25, "HISS": -0.94, "HSE06, relaxed": -0.76}, "formation_energy_eV": {"r²SCAN": 3.31, "HSE06": 3.11, "DD-PBE0": 3.16, "HISS": 3.6, "HSE06, relaxed": 3.11}}], "level_(+2/0)_from_the_conduction_edge_eV": {"r²SCAN": 0.34, "HSE06": 0.19, "DD-PBE0": -0.14, "HISS": -0.11, "HSE06, relaxed": 0.17}, "that_level_with_the_lower_forms_one_hop_away_eV": {"r²SCAN": 0.57, "HSE06": 0.41, "DD-PBE0": 0.09, "HISS": 0.15, "HSE06, relaxed": 0.39}, "stable_charge_at_the_conduction_edge,_before_any_hop": {"r²SCAN": "+2", "HSE06": "+2", "DD-PBE0": "0", "HISS": "0", "HSE06, relaxed": "+2"}, "those_methods_agree_on_it": false, "notes": ["At charge 0, in r²SCAN, the highest filled level lies over the conduction edge or within 0.3 eV of it, so in a larger cell the band may take its electrons.", "At charge 0, r²SCAN's search found a way under 0.2 eV high on which it gives electrons to the conduction band.", "In DD-PBE0 and HISS, the other charge is the stable one after that hop."], "note_on_the_runs": "A run of rough relaxations has up to four, with the time of all and the steps of the longest.", "run_times": ["rough r²SCAN relaxations of a search, in our DFT code, 6 runs (179 to 180 atoms): 47 to 319 s each on 8 vCPUs (AMD EPYC, Intel Xeon).", "relaxations with a learned potential, and not DFT, 2 runs (179 atoms): 5 to 7 s each on one shared H100.", "rough r²SCAN relaxations of a search, in our DFT code, 15 runs (179 to 180 atoms): 96 to 1,688 s each on 4 vCPUs (AMD EPYC, Intel Xeon).", "r²SCAN relaxation and single point, in our DFT code, 4 runs (179 to 180 atoms): 201 to 1,852 s each on 8 vCPUs (AMD EPYC, Intel Xeon).", "single points in HSE06, DD-PBE0, HISS, with the search for lower states, in our DFT code, 3 runs (179 atoms): 42 to 90 s each on one H100.", "HSE06 relaxation and single point, in our DFT code, 3 runs (179 atoms): 24 to 41 s each on one H100.", "the molecule O₂ in each method, in our DFT code (2 atoms): 82 s on one H200.", "r²SCAN force constants by finite differences, in our DFT code (180 atoms): 549 s on 8 vCPUs (Intel Xeon).", "single points in HSE06, DD-PBE0, HISS, with the search for lower states, in our DFT code (180 atoms): 2,782 s on 16 vCPUs (Intel Xeon).", "HSE06 relaxation and single point, in our DFT code (180 atoms): 962 s on 16 vCPUs (Intel Xeon).", "single points in r²SCAN, HSE06, DD-PBE0, HISS, with the search for lower states, in our DFT code (180 atoms): 8,134 s on 32 vCPUs (Intel Xeon).", "single points in HSE06, with the search for lower states, in our DFT code (180 atoms): 44 s on one H100."]}